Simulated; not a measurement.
{"formula": "Hf4C2Sb", "space_group": "Cmcm", "property": "optical response and colour of a metal", "method": {"name": "r²SCAN", "program": "dft", "known_error": "In our tests on 21 metals, its reflectance near 633 nm missed the measured one by 4 percentage points in the median, but by 19 to 28 in copper, TiN and AuAl₂, and in an earlier test by 38 in VN."}, "notes": ["The spectrum is that of independent particles, without local fields or spin–orbit coupling. The free electrons' damping isn't calculated, but taken as 0.1 eV. The transitions between bands are smeared by 0.1 eV, and their lifetimes, which would smooth peaks and dips, are left out.", "A reflectance is a flat surface's at normal incidence, and the colour is that of its mirror reflection in daylight. They and ε are means over polarisations. The film is free-standing and has that mean ε, and the sunlight is AM1.5G. The sphere is far smaller than the wavelength, and a value for a range is a mean over photon energy. The dip is the lowest clear local minimum from 390 to 750 nm, and its place is only rough.", "The lowest plasmon is taken as the first energy at which ε₁ rises through zero with an ε₂ under 2, or under 5 if that zero is sharp. The strongest peak of energy loss can lie far higher. Over 8 eV ε₁ often grazes zero, so the plasmon can be many eV wide, and another zero could have counted. Its energy hasn't been tested against measurement."], "structure": {"cell": {"a": 3.486, "b": 11.24, "c": 11.826}, "sites": [["Hf", "4a", 0, 0, 0], ["Hf", "4c", 0, 0.4129, 0.25], ["Hf", "8f", 0, 0.2591, 0.6025], ["C", "8f", 0, 0.3654, 0.0615], ["Sb", "4c", 0, 0.1077, 0.25]], "relaxed_in": "r²SCAN", "starting_structure": "a calculated one from the Alexandria database"}, "values": {"unscreened_plasma_energy_of_free_electrons_eV": 3.0, "least_unscreened_plasma_energy_over_polarisations_eV": 2.29, "polarisation_of_plasmon_and_onset": "along a", "lowest_plasmon_eV": 19.24, "interband_onset_eV": null, "reflectance_percent": {"450 nm": 39, "550 nm": 42, "633 nm": 49, "650 nm": 50}, "permittivity_at_633_nm": {"ε1": 1.3, "ε2": 16}, "dip_in_reflectance": {"wavelength_nm": 490, "reflectance_percent": 38}, "interband_ε2": {"0.5 eV": 33, "0.75 eV": 31, "1 eV": 34, "1.25 eV": 26, "1.5 eV": 21, "2 eV": 15, "3 eV": 13, "5 eV": 11}, "colour_CIELAB": {"L*": 71, "a*": 6, "b*": 4, "C*": 7}, "sunlight_absorbed_by_an_opaque_piece_percent": 50, "daylight_through_a_10_nm_film_percent": 35, "width_of_hyperbolic_range_eV": 0.0, "absorption_of_a_small_sphere_in_water_um2_per_um3": {"400 to 700 nm": 14, "700 to 1350 nm": 5.5}, "mean_interband_ε2_from_800_to_2500_nm": 29}, "ground_state": {"method": "r²SCAN", "program": "dft", "energy_above_hull_meV_per_atom": 76, "magnetic_order": "none"}, "notes_on_the_results": {"notes": ["The free electrons' plasma energy is 3.00 eV (3.7 along a, 2.8 along b and 2.3 along c). The plasmon is given for light polarised along a, where the crystal conducts best. That polarisation's ε₁ first rises through zero at 0.69 eV, but with an ε₂ of 34 that is too damped to count as a plasmon. The lowest zero that is sharp, or has little loss, is the plasmon at 19.24 eV.", "Up to 8 eV, the mean ε₂ of the transitions between bands has a local peak of 15 at 3.3 eV. For light polarised along a, the ε₂ of the transitions between bands is already over 1 at 0.3 eV, the lowest energy that is looked at, so no onset is given. A clear window, in which it stays under 1 just above the plasmon, is looked for only where the plasmon lies under 5 eV.", "At 633 nm, by axis, ε is −1.9 + 15i along a, 0.22 + 17i along b and 5.5 + 15i along c. Depending on the polarisation, it reflects 52% along a, 51% along b and 44% along c, a contrast of 8 points.", "The absorption of a small sphere of it in water has no strong, clear peak between 0.5 and 5 eV, but rises to 41 μm² per μm³ by 5 eV. The sphere's plasmon needs ε₁ near −3.5 and a small ε₂.", "From 5.11 eV to 5.78 eV, ε₁ is negative for one polarisation and positive for another, and that is the widest of several such stretches. But to count as hyperbolic it has to be larger in size than ε₂ in both, and no such range is 0.05 eV wide. Within that stretch it comes nearest at 5.47 eV, where ε is 0.70 + 8.0i along a, −0.74 + 8.4i along b and 0.05 + 7.5i along c."]}, "run_times": {"this_property": ["r²SCAN single point with independent-particle optics (14 atoms, 324 k-points, 239 bands, k·p interpolation between the k-points): 3.2 min on 16 vCPUs (Intel Xeon)."]}}